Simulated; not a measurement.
{"subject": "Diffusion of one Ru adatom on monolayer h-BN under 1.5% of biaxial tension", "series": ["Adatoms on monolayer h-BN under 1.5% of biaxial tension, in which the adatom changes", "Ru adatoms on monolayer h-BN, under strain, in which the biaxial strain changes"], "substrate": "The cell has B₂₅N₂₅ and one adatom, in 12.68 × 12.68 Å at 60°, and is 15.5 Å high. The sheet is free-standing, with no atom held, and its unstrained r²SCAN+rVV10 lattice constant is 2.499 Å. The clean slab was relaxed in each semilocal method, also from one random shake, which found nothing lower by over 0.02 eV.", "method": {"r²SCAN+rVV10": "Plane-wave PAW in the DFT code, with a cutoff of 510 eV (the middle of a smooth one), 2 × 2 k-points centred on Γ, Gaussian smearing of 0.01 eV extrapolated to zero, and a dipole correction. Spin is collinear, with a free moment. Each site and saddle is converged to 0.03 eV/Å on DFT's own forces, and each saddle's DFT curvature along its path is negative or nearly zero, unless a doubt says otherwise. Forces had an SCF tolerance of 1e-6 eV an atom, which is looser than the default. Each energy had the default, and the program's search for lower electronic states.", "rev-vdW-DF2": "Converged in the same way at its own lattice constant (+0.4%), with a cutoff of 510 eV. Its points began at r²SCAN+rVV10's, and it had no search of its own for other sites or paths.", "PBEsol": "Converged in the same way at its own lattice constant (+0.2%), with a cutoff of 510 eV. Its points began at r²SCAN+rVV10's, and it had no search of its own for other sites or paths.", "HSE06+D3(BJ)": "Single points on r²SCAN+rVV10's structures, at 510 eV, with the search for lower electronic states. D3 has its published weights, under which its coefficients can jump along a path, so the barriers are HSE06's without it. Only each route's highest saddle was repeated.", "search": "The learned potential PET-MAD-S v1.6.0 and then PET-OMat-S v1.0.0, corrected to this case's 13 r²SCAN+rVV10 points, proposed the structures. From 6 unlike places it found 1 site and traced 1 path between sites. Exchange with the surface's atoms isn't covered. Every energy here is DFT's, but which sites a saddle joins, and the stability of each point in other directions, rest on that corrected potential.", "left_out": "The energies have no zero-point or thermal part, and no spin–orbit coupling. The cell is neutral, and the surface has no defects but those named."}, "known_errors": ["Against 87 measured barriers on flat faces, mostly of metals, r²SCAN+rVV10's median error is 26% (0.08 eV), more often too high than too low, which misses our mark of 20%. Between cases that share an adatom or a substrate and differ by over 0.1 eV, it has the right order in 169 of 186 pairs, with a mean error of 47% of the mean difference. The measurements have errors too, and those of different laboratories sometimes differ severalfold. Only 9 of them aren't on metals (Ge(001), Si(001), TiO2(110), graphene), and there the median error is 31% (0.09 eV), or 26% in PBEsol.", "Against 26 measured adsorption energies of metal atoms, nearly all on metals, r²SCAN+rVV10's median error is 26% (0.53 eV; always guessing the measured median gives 15%), and it binds too strongly in 21. That misses our mark of 10%.", "A harder search from other starts, begun on another potential, was made for 10 random cases of this sort. It changed 1 of 8 barriers by over 0.03 eV (+0.03 eV), and 1 more had a value in only one of the searches. Rearranged structures are only met by chance, and it met one over 0.1 eV below the usual search's lowest in none of those cases. In one its lowest site was 0.4 eV (15%) higher.", "In 5 random cases on sheets, a wider cell changed barriers by a mean of 0.01 eV (2% of their mean size) and at most 0.02 eV, and adsorption energies by a mean of 0.03 eV (1% of their mean size) and at most 0.08 eV. In 1 case the larger cell gave no barrier."], "meanings": "An adsorption energy is from the clean slab and the free atom, and is negative where the atom binds. A barrier for hopping is the highest saddle on the lowest route that was found from the adatom's lowest site to a copy of it, less that site's energy. A structure counts as rearranged, and not as a site, if an atom of the slab has left its place, or if the adatom lies over 2 Å below where it would touch the slab from above (by covalent radii).", "energies_eV": {"barrier for hopping, in the easiest direction": {"r²SCAN+rVV10": 0.382, "rev-vdW-DF2": 0.387, "PBEsol": 0.55, "HSE06": 0.34}, "adsorption energy": {"r²SCAN+rVV10": -1.026, "rev-vdW-DF2": -1.322, "PBEsol": -1.773, "HSE06+D3(BJ)": -0.896}}, "agreement_between_methods": ["The barrier for hopping spans 0.210 eV among these 4 methods, or 51% of their mean size.", "The adsorption energy spans 0.877 eV among these 4 methods, or 70% of their mean size.", "They agree on the sign of each energy that more than one of them gives."], "rates_per_second": {"about": "At 25, 100, 250 and 400 °C, for crossing one copy of that saddle from the site that its barrier counts from, by transition-state theory with no tunnelling or recrossing. Every method takes r²SCAN+rVV10's prefactors, which treat the adatom alone, on a held slab, as a quantum harmonic oscillator. The prefactors haven't been checked against measurements, and an error of 0.1 eV in a barrier changes a rate 49-fold at 25 °C and 5.6-fold at 400 °C.", "hopping, in the easiest direction": {"prefactor": "3.1e12, 3.1e12, 3.1e12, 3.1e12 (from vibrations of 2.3, 2.3 and 5.3 THz at the site, and 1.6 and 5.6 THz across the saddle)", "r²SCAN+rVV10": "1.1e6, 2.2e7, 6.5e8, 4.3e9", "rev-vdW-DF2": "9.0e5, 1.9e7, 5.9e8, 4.0e9", "PBEsol": "1.6e3, 1.2e5, 1.6e7, 2.4e8", "HSE06": "5.6e6, 8.0e7, 1.7e9, 8.9e9", "fastest_over_slowest": "3.5e3, 6.9e2, 1.1e2, 37"}}, "routes_in_r²SCAN+rVV10": {"barrier for hopping, in the easiest direction": "Routes of this height span the whole plane. On the corrected potential one of them has 1 move, of 2.5 Å, and advances by (-2.5, 0.0) Å."}, "sites_and_saddles_in_r²SCAN+rVV10": {"lowest site": {"place": "a hexagon's centre", "nearest_neighbours_A": "3 B at 2.29, 3 N at 2.35", "height_over_the_clean_slab's_outermost_atom_A": 1.76, "most_displaced_atom_of_the_slab": "N, by 0.07 Å", "adatom's_Bader_charge_e": 0.24, "adatom's_Hirshfeld_moment_muB": 1.85, "cell's_moment_muB": 2.0, "highest_filled_and_lowest_empty_level_at_the_sampled_k_points_from_the_vacuum_eV": {"r²SCAN+rVV10": [-4.09, -2.68], "HSE06+D3(BJ)": [-4.72, -2.33]}, "atoms_around_the_adatom_A": "Ru 0.00 0.00 0.00; B 1.28 0.74 -1.74; B 0.00 -1.48 -1.74; B -1.29 0.74 -1.74; N 1.28 -0.74 -1.83; N 0.00 1.48 -1.83; N -1.28 -0.74 -1.83; N 2.55 1.48 -1.76; N 0.00 -2.95 -1.76; N -2.56 1.48 -1.75; B 2.55 -1.47 -1.78; B 0.00 2.95 -1.77; B -2.55 -1.47 -1.77"}, "saddle of the hop": {"energy_over_the_lowest_site_eV": 0.382, "place": "0.2 Å from a bond's middle", "nearest_neighbours_A": "1 N at 2.16, 1 B at 2.17", "height_over_the_clean_slab's_outermost_atom_A": 2.02, "most_displaced_atom_of_the_slab": "N, by 0.09 Å", "adatom's_Bader_charge_e": 0.18, "adatom's_Hirshfeld_moment_muB": 1.86, "cell's_moment_muB": 2.0, "highest_filled_and_lowest_empty_level_at_the_sampled_k_points_from_the_vacuum_eV": {"r²SCAN+rVV10": [-3.73, -2.61], "HSE06+D3(BJ)": [-4.37, -2.27]}, "adatom's_rough_share_of_the_motion_along_the_path": 0.93, "atoms_around_the_adatom_A": "Ru 0.00 0.00 0.00; N 0.00 -0.50 -2.11; B 0.00 0.99 -1.93; B -1.28 -1.23 -2.01; B 1.28 -1.23 -2.02; N -1.28 1.72 -2.01; N 1.29 1.72 -2.01; N -2.54 -0.48 -2.03; N 2.55 -0.48 -2.03; B -2.54 0.99 -2.02; B 2.55 0.99 -2.02; N -1.27 -2.69 -2.02; N 1.28 -2.69 -2.02; B -1.27 3.18 -2.00; B 1.28 3.18 -2.00; B 0.00 -3.42 -2.02"}}, "clean_surface": {"band_edges_on_a_Γ_centred_3x3_mesh_from_the_vacuum_eV": {"r²SCAN+rVV10": [-6.1, -0.86], "HSE06+D3(BJ)": [-6.63, -0.92]}, "the_same_at_the_k_points_of_the_adatom's_runs,_which_can_miss_the_edges": {"r²SCAN+rVV10": [-6.28, -0.86], "HSE06+D3(BJ)": [-6.82, -0.92]}}, "free_atom": {"moment_muB": {"r²SCAN+rVV10": 4.0, "rev-vdW-DF2": 4.0, "PBEsol": 4.0, "HSE06+D3(BJ)": 4.0}}, "run_times": ["r²SCAN+rVV10 scan of a sheet's lattice constant in the DFT code (2 atoms): 7 s on 8 vCPUs (AMD EPYC).", "r²SCAN+rVV10 relaxation of a clean slab (50 atoms): 41 s on 16 vCPUs (AMD EPYC).", "search for sites and paths on the learned potential PET-MAD-S v1.6.0 (51 atoms): 79 s on 8 vCPUs (AMD EPYC).", "r²SCAN+rVV10 single points that steer the search in the DFT code, 3 runs (51 atoms): 73 to 161 s each on 16 vCPUs (AMD EPYC, AMD EPYC 9755, Intel Xeon 6975P-C).", "search for sites and paths on the learned potential PET-OMat-S v1.0.0, corrected to the DFT points so far, 3 runs (51 atoms): 59 to 124 s each on 8 vCPUs (AMD EPYC).", "r²SCAN+rVV10 points that settle a minimum, and its search for lower states, in the DFT code (51 atoms): 128 s on 16 vCPUs (Intel Xeon).", "r²SCAN+rVV10 points that settle a saddle, and its search for lower states, in the DFT code (51 atoms): 316 s on 16 vCPUs (Intel Xeon).", "r²SCAN+rVV10 single point of a clean slab, with the search for lower states, in the DFT code (50 atoms): 85 s on 16 vCPUs (Intel Xeon).", "r²SCAN+rVV10 states of a free atom in the DFT code (1 atoms): 43 s on 8 vCPUs (AMD EPYC).", "r²SCAN+rVV10 single point of a clean slab, for its band edges, in the DFT code (50 atoms): 13 s on one H100.", "r²SCAN+rVV10 single points for the adatom's vibrations in the DFT code, 2 runs (51 atoms): 151 to 174 s each on 16 vCPUs (Intel Xeon).", "rev-vdW-DF2 scan of a sheet's lattice constant in the DFT code (2 atoms): 8 s on 8 vCPUs (AMD EPYC).", "rev-vdW-DF2 relaxation of a clean slab, 2 runs (50 atoms): 16 to 57 s each on 16 vCPUs (AMD EPYC 9755, Intel Xeon 6975P-C).", "rev-vdW-DF2 single point of a clean slab, with the search for lower states, in the DFT code (50 atoms): 41 s on 16 vCPUs (Intel Xeon).", "rev-vdW-DF2 states of a free atom in the DFT code (1 atoms): 30 s on 8 vCPUs (AMD EPYC).", "rev-vdW-DF2 points that settle a minimum, and its search for lower states, in the DFT code (51 atoms): 86 s on 16 vCPUs (AMD EPYC).", "rev-vdW-DF2 points that settle a saddle, and its search for lower states, in the DFT code (51 atoms): 355 s on 16 vCPUs (Intel Xeon).", "PBEsol scan of a sheet's lattice constant in the DFT code (2 atoms): 7 s on 8 vCPUs (AMD EPYC).", "PBEsol relaxation of a clean slab, 2 runs (50 atoms): 7 to 58 s each on 16 vCPUs (AMD EPYC 9755).", "PBEsol single point of a clean slab, with the search for lower states, in the DFT code (50 atoms): 41 s on 16 vCPUs (Intel Xeon).", "PBEsol states of a free atom in the DFT code (1 atoms): 14 s on 8 vCPUs (AMD EPYC).", "PBEsol points that settle a minimum, and its search for lower states, in the DFT code (51 atoms): 93 s on 16 vCPUs (AMD EPYC).", "PBEsol points that settle a saddle, and its search for lower states, in the DFT code (51 atoms): 195 s on 16 vCPUs (AMD EPYC).", "HSE06+D3(BJ) single point of a clean slab, with the search for lower states, in the DFT code (50 atoms): 25 s on one H100.", "HSE06+D3(BJ) states of a free atom in the DFT code (1 atoms): 48 s on 8 vCPUs (AMD EPYC).", "HSE06+D3(BJ) single point of a clean slab, for its band edges, in the DFT code (50 atoms): 9 s on one H100.", "HSE06+D3(BJ) single points, with the search for lower states, in the DFT code (51 atoms): 38 s on one H100."]}